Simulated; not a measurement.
{"formula": "Y15C19", "space_group": "P4/mnc", "property": "orbital make-up of the electronic states", "method": {"name": "r²SCAN, with Löwdin's projections of the states", "program": "our DFT code", "known_error": "In our tests on 61 crystals, our DFT code and VASP agreed within 0.05 eV on a centre and 1 point on a share nine times in ten, but another choice of orbitals often changes a share by 10 to 60% of itself, and typically moves a centre by 0.1 eV, or by 0.3 for an early metal's d and 0.7 for a metal's p."}, "notes": ["Our DFT code projects the states on free atoms' orbitals, made orthogonal by Löwdin's method, and our own script averages over energy, so counts and shares are approximate.", "A shell's centre is the mean energy of the middle 80% of its filled states, over all its element's atoms, and its marks are the means around their 10% and 90% points. Its count includes its share of the bonds, so a formally empty shell has one too.", "Energies are from the Fermi level, and states are counted down to −17 eV. A shell may have gaps between its marks, so its centre is a mean and needn't be a level. Weight in a distant band can pull a mark far out, and the centre too.", "Densities of states are of both spins, and are converged to about 5%, except beside narrow peaks and in dips. Those at the Fermi level are averaged over about 0.1 eV, so beside a steep edge they take in its tail.", "The rest of the states lies in shells that aren't named, such as most elements' outer s, or in no orbital, as between the atoms. Most metals' empty p shells aren't projected on, so their neighbours' counts and shares take in part of that weight.", "The d shell of Y is wide enough to take in part of the neighbours' states, so its weight in the filled states and at the Fermi level can be too high."], "values": {"filled_shells": {"Y 4d": {"electrons_per_atom": 1.8, "centre_eV": -2.97, "lower_mark_eV": -8.2, "upper_mark_eV": -1.0}, "C 2p": {"electrons_per_atom": 3.2, "centre_eV": -3.69, "lower_mark_eV": -8.8, "upper_mark_eV": -1.2}}, "states_at_the_fermi_level_per_eV_per_atom": 0.25, "mean_states_per_eV_per_atom_in_ranges_from_the_fermi_level": {"−1.5 to 0 eV": 0.39, "−0.3 to 0 eV": 0.14, "0 to 0.3 eV": 0.25, "0 to 1.5 eV": 0.27}, "shares_at_the_fermi_level_percent": {"Y 4d": 75, "C 2p": 22, "the rest": 3}, "states_at_the_fermi_level_per_eV_per_atom_of_its_element": {"Y 4d": 0.42, "C 2p": 0.098}}, "structure": {"cell": {"a": 8.182, "c": 15.456}, "sites": [["Y", "2a", 0, 0, 0], ["Y", "4e", 0, 0, 0.3302], ["Y", "8h", 0.2035, 0.4076, 0], ["Y", "16i", 0.0979, 0.7158, 0.15], ["C", "2b", 0, 0, 0.5], ["C", "4e", 0, 0, 0.163], ["C", "8g", 0.3493, 0.8493, 0.25], ["C", "8h", 0.102, 0.697, 0], ["C", "16i", 0.0961, 0.3026, 0.3276]], "relaxed_in": "r²SCAN", "starting_structure": "a calculated one from the Materials Project"}, "ground_state": {"method": "r²SCAN", "program": "our DFT code", "energy_above_hull_meV_per_atom": 4, "magnetic_order": "none"}, "notes_on_the_results": {"notes": ["Within 1.5 eV of the Fermi level the density of states, per eV and atom and averaged over about 0.1 eV, is highest (1.32) at the lower end of that range. Within 1.5 eV of the Fermi level it is lowest (0.055) at −0.30 eV.", "The remaining notes are on the crystal's structure and ground state.", "The crystal's relaxation began in space group P-42_1c with 68 atoms in the primitive cell, and ended within 0.03 Å of the higher symmetry of space group P4/mnc."]}, "run_times": {"this_property": ["Our DFT code, r²SCAN single point with density of states (68 atoms, 75 k-points, 320-point k-mesh for the density of states): 3.4 min on 16 vCPUs (AMD EPYC)."]}}